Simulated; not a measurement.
{"formula": "MgPt7In2P2", "space_group": "I4/mmm", "property": "Bader charges", "method": {"name": "r²SCAN, with Bader's analysis of the density", "program": "our DFT code", "known_error": "In our tests on over 100 crystals, our DFT code's and VASP's mean charges of an element differed by 0.01 e in the median, and by about 0.3 e at most, in perchlorates, where our DFT code's match a calculation with all the electrons."}, "notes": ["Sites are numbered by element in the order of the structure's list, and are given only where an element's atoms differ by 0.05 e or more.", "A Bader charge is not an oxidation state: in a salt it's usually smaller, and in an alloy it also counts how the atoms share the space.", "Our own script averages the atoms' charges, and gives any maximum of the density on a bond between two like atoms of a non-metal or metalloid to those atoms.", "Electrons between the atoms, as in an electride, count as an atom's unless the density has a maximum there.", "The values leave out spin–orbit coupling."], "values": {"mean_charges_e": {"Mg": 1.67, "Pt": -0.57, "In": 0.81, "P": 0.37}, "charges_of_unlike_sites_e": {"Pt1": -0.75, "Pt2": -0.87, "Pt3": -0.38}, "mean_basin_volumes_Å3": {"Mg": 5.0, "Pt": 20.9, "In": 19.6, "P": 14.8}}, "structure": {"cell": {"a": 3.862, "c": 29.451}, "sites": [["Mg", "2a", 0, 0, 0], ["Pt", "2b", 0, 0, 0.5], ["Pt", "4e", 0, 0, 0.3077], ["Pt", "8g", 0, 0.5, 0.0709], ["In", "4e", 0, 0, 0.2121], ["P", "4e", 0, 0, 0.3846]], "relaxed_in": "r²SCAN", "starting_structure": "a calculated one from the Alexandria database"}, "ground_state": {"method": "r²SCAN", "program": "our DFT code", "energy_above_hull_meV_per_atom": 73, "magnetic_order": "none"}, "run_times": {"this_property": ["Our DFT code, r²SCAN single point with Bader charges (12 atoms, 400 k-points): 33 s on 4 vCPUs (AMD EPYC)."]}}